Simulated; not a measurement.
{"property": "energy of a planar fault", "host": "Ru", "host_structure": "fcc", "fault": "coherent twin boundary on (1 1 1)", "condition": "+3% of normal strain", "series": ["The coherent twin boundary on (1 1 1) in fcc Ru, by normal strain"], "definition": "The energy is the excess over the perfect crystal, for each unit of the fault's area. A negative energy means that the faulted crystal lies below the perfect one. The strain lies along the normal, with the plane's lattice held. Every functional's energy is at r²SCAN's constant normal stress, and counts the work done against that, which is most of the strain's effect, so their agreement on it says little.", "method": "r²SCAN, with plane waves and PAW, in a periodic cell of 16 atoms with no vacuum, and two boundaries in its 36 Å. The stacking defines the structure, so none was searched for. The atoms and the cell relaxed along the normal, keeping the threefold symmetry. The plane waves faded out smoothly about a cutoff of 450 eV, with Gaussian smearing of 0.2 eV, and energies are taken to zero width. It was relaxed on 23×23×2 k-points, and its energy is on 41×41×3. The DFT code's search for lower electronic states ran on each final structure, on the coarser mesh, and included magnetic ones. PBEsol, RPBE and LDA repeated it as single points on r²SCAN's structures, at 360, 360 and 360 eV. The structures were scaled by 0.996 for PBEsol, 1.012 for RPBE and 0.990 for LDA, which brings the pure host to that functional's own volume. There is no spin–orbit coupling, and no vibration or temperature. Neighbours are listed out to 3.27 Å, or to 1.22 times the nearest one's distance if that is more.", "known_errors": "Against measured intrinsic faults in eight fcc metals, three of them from compilations, the median error was 7% (11 mJ/m²) in r²SCAN, 9% in PBEsol and 21% in RPBE. Other stackings weren't checked, nor any hcp metal but Co. Cells half as long again moved 14 faults' energies by 1.2 mJ/m² (0.5%) on average, and at most by 9 (2.5%). A metal's expansion is an estimate, corrected by the finer mesh's stress and a guessed stiffness, and can differ by 0.05 Å from its relaxed structure's. The effect of strain or of carriers hasn't been checked against measurements.", "fault_energy_mJ_per_m2": {"r2SCAN": -179, "PBEsol": -166, "RPBE": -148, "LDA": -172}, "agreement": "The methods agree on the sign. They span 31, or 19% of their mean size.", "at_the_fault_r2SCAN": {"energy_for_each_cell_of_the_plane_meV": -69.3, "area_of_that_cell_ang2": 6.21, "on_the_coarser_mesh_mJ_per_m2": -168, "expansion_along_the_normal_ang": -0.04, "layers_by_cubic_or_hexagonal_stacking": "cccchccccccchccc", "nearest_inequivalent_atoms": [{"element": "Ru", "height_ang": -4.5, "stacking": "cubic", "neighbours_ang": "6 Ru at 2.677, 3 Ru at 2.707, 3 Ru at 2.777", "bader_charge_e": -0.01}, {"element": "Ru", "height_ang": -2.2, "stacking": "cubic", "neighbours_ang": "6 Ru at 2.677, 3 Ru at 2.685, 3 Ru at 2.777", "bader_charge_e": 0.0}, {"element": "Ru", "height_ang": 0.0, "stacking": "hexagonal", "neighbours_ang": "6 Ru at 2.677, 6 Ru at 2.685", "bader_charge_e": 0.01}]}, "perfect_crystal_r2SCAN": {"space_group": "Fm-3m (225)", "unstrained_cell_to_which_the_indices_refer": {"a_ang": 3.786, "b_ang": 3.786, "c_ang": 3.786, "alpha": 90.0, "beta": 90.0, "gamma": 90.0}, "bulk_modulus_at_fixed_shape_and_sites_GPa": 332, "stress_xx_yy_zz_GPa_tension_positive": [4.1, 4.1, 18.1], "atoms": [{"element": "Ru", "neighbours_ang": "6 Ru at 2.677, 6 Ru at 2.731", "bader_charge_e": 0.0}]}, "structure_r2SCAN": {"space_group": "P6_3/mmc (194)", "cell_ang": [[2.677, 0.0, 0.0], [1.338, 2.318, 0.0], [0.0, 0.0, 35.944]], "atoms_ang": ["Ru 0.000 0.000 0.035", "Ru 2.677 1.545 2.296", "Ru 1.338 0.773 4.518", "Ru 0.000 0.000 6.825", "Ru 2.677 1.545 9.021", "Ru 0.000 0.000 11.217", "Ru 1.338 0.773 13.525", "Ru 2.677 1.545 15.746", "Ru 0.000 0.000 18.007", "Ru 1.338 0.773 20.268", "Ru 2.677 1.545 22.490", "Ru 0.000 0.000 24.797", "Ru 1.338 0.773 26.993", "Ru 0.000 0.000 29.190", "Ru 2.677 1.545 31.497", "Ru 1.338 0.773 33.719"]}, "run_times": ["r²SCAN relaxation of the perfect crystal, in the DFT code (1 atoms): 14 s on 8 vCPUs (AMD EPYC).", "r²SCAN relaxation of a fault, with single points of it and of the perfect crystal, in the DFT code, in which at least one calculation stopped for want of memory (16 atoms): 974 s on 16 vCPUs (AMD EPYC).", "PBEsol search for the perfect crystal's volume, in the DFT code (1 atoms): 8 s on 8 vCPUs (AMD EPYC).", "PBEsol single points on r²SCAN's structures, in the DFT code (16 atoms): 263 s on 16 vCPUs (Intel Xeon 6975P-C).", "RPBE search for the perfect crystal's volume, in the DFT code (1 atoms): 7 s on 8 vCPUs (AMD EPYC).", "RPBE single points on r²SCAN's structures, in the DFT code (16 atoms): 296 s on 16 vCPUs (Intel Xeon 6975P-C).", "LDA search for the perfect crystal's volume, in the DFT code (1 atoms): 4 s on 8 vCPUs (AMD EPYC).", "LDA single points on r²SCAN's structures, in the DFT code (16 atoms): 248 s on 16 vCPUs (Intel Xeon 6975P-C)."]}